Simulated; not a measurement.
{"formula": "Nb3Sn", "space_group": "Pm-3n", "property": "relaxed structure and ground state", "method": {"name": "PBEsol", "program": "dft", "in_general": "The crystal is relaxed with density functional theory in a plane-wave PAW code, using PBEsol, a GGA functional, with spin. DFT starts from a learned potential's guess (PET-MAD or PET-OMat) where that lies near the starting structure, and from the starting structure too where the guess goes far. A few collinear magnetic orders are tried wherever a moment survives, and the relaxation keeps the starting symmetry unless such an order lowers it. All this is at 0 K, for perfectly ordered crystals, without zero-point energy, spin–orbit coupling, a Hubbard U or long-range dispersion forces."}, "structure": {"cell": {"a": 5.259}, "sites": [["Nb", "6c", 0.25, 0, 0.5], ["Sn", "2a", 0, 0, 0]], "relaxed_in": "PBEsol", "starting_structure": "a measured one from the Crystallography Open Database", "before_relaxation": {"space_group": "Pm-3n", "cell": {"a": 5.289}, "sites": [["Nb", "6c", 0.25, 0, 0.5], ["Sn", "2a", 0, 0, 0]]}}, "values": {"volume_Å3_per_atom": 18.18, "density_g_per_cm3": 9.08, "formation_energy_eV_per_atom": -0.212, "band_gap_eV": 0.0, "magnetic_order": "none"}, "measured": ["Measured at an unlisted temperature: a = 5.289 Å (Transactions of the Metallurgical Society of AIME 230, 1494, 1964; COD 1523423). The relaxed volume is 1.7% smaller."], "notes_on_the_results": {"notes": ["Relaxed Nb₃Sn: space group Pm-3n, 8 atoms in the primitive cell, 18.18 Å³ per atom, 9.08 g/cm³", "Neighbours: Nb has 10 Nb (2 at 2.63 and 8 at 3.22 Å) and 4 Sn at 2.94 Å. Sn has 12 Nb at 2.94 Å [icosahedron].", "Formation energy: −0.212 eV per atom, from bcc Nb (space group Im-3m) and white Sn (space group I4_1/amd; PBEsol puts this form 26 meV per atom lower than grey Sn).", "Magnetism: no moments. No lower state came from starting with parallel or opposed spins.", "Band gap (PBEsol): none, so it is a metal. The density of states at the Fermi level, averaged over about 0.1 eV, is 1.86 per eV per atom."]}, "run_times": {"this_calculation": ["The learned potential PET-MAD, first guess at the structure, which DFT may not use (8 atoms): 15 s on 4 vCPUs (AMD EPYC).", "PBEsol single point, 11 runs: from 2 s (8 atoms, 256 k-points, light settings) to 69 s (16 atoms, 128 k-points, spin-polarised, light settings) on 4 vCPUs, summing to 3.9 min.", "PBEsol relaxation (8 atoms, 256 k-points, 6 steps): 10 s on 4 vCPUs (AMD EPYC).", "PBEsol single point with band energies, 2 runs (8 atoms, 500 k-points, bands at 78 k-points): 5 to 6 s each on 4 vCPUs (AMD EPYC).", "Together these used 18 vCPU-minutes."]}}